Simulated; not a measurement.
{"formula": "LuCuAl", "space_group": "P-62m", "property": "orbital make-up of the electronic states", "method": {"name": "r²SCAN, with Löwdin's projections of the states", "program": "our DFT code", "known_error": "In our tests on 61 crystals, our DFT code and VASP agreed within 0.05 eV on a centre and 1 point on a share nine times in ten, but another choice of orbitals often changes a share by 10 to 60% of itself, and typically moves a centre by 0.1 eV, or by 0.3 for an early metal's d and 0.7 for a metal's p."}, "notes": ["Our DFT code projects the states on free atoms' orbitals, made orthogonal by Löwdin's method, and our own script averages over energy, so counts and shares are approximate.", "A shell's centre is the mean energy of the middle 80% of its filled states, over all its element's atoms, and its marks are the means around their 10% and 90% points. Its count includes its share of the bonds, so a formally empty shell has one too.", "Energies are from the Fermi level, and states are counted down to −12 eV, or −17 for Lu 5d and Al 3p. A shell may have gaps between its marks, so its centre is a mean and needn't be a level. Weight in a distant band can pull a mark far out, and the centre too.", "Densities of states are of both spins, and are converged to about 5%, except beside narrow peaks and in dips. Those at the Fermi level are averaged over about 0.1 eV, so beside a steep edge they take in its tail.", "The rest of the states lies in shells that aren't named, such as most elements' outer s, or in no orbital, as between the atoms. Most metals' empty p shells aren't projected on, so their neighbours' counts and shares take in part of that weight.", "The d shell of Lu is wide enough to take in part of the neighbours' states, so its weight in the filled states and at the Fermi level can be too high.", "r²SCAN puts Lu's filled 4f levels too high, so their centre is too shallow.", "These states are calculated without spin–orbit coupling, which would split Lu 4f."], "structure": {"cell": {"a": 6.876, "c": 3.927}, "sites": [["Lu", "3f", 0.4149, 0, 0], ["Cu", "1a", 0, 0, 0], ["Cu", "2d", "1/3", "2/3", 0.5], ["Al", "3g", 0.762, 0, 0.5]], "relaxed_in": "r²SCAN", "starting_structure": "a calculated one from the Open Quantum Materials Database"}, "values": {"filled_shells": {"Lu 5d": {"electrons_per_atom": 2.3, "centre_eV": -2.35, "lower_mark_eV": -5.5, "upper_mark_eV": -0.3}, "Lu 4f": {"electrons_per_atom": 14.0, "centre_eV": -4.75, "lower_mark_eV": -4.8, "upper_mark_eV": -4.7}, "Cu 3d": {"electrons_per_atom": 9.7, "centre_eV": -3.57, "lower_mark_eV": -4.2, "upper_mark_eV": -2.9}, "Al 3p": {"electrons_per_atom": 2.5, "centre_eV": -2.77, "lower_mark_eV": -6.2, "upper_mark_eV": -0.5}}, "states_at_the_fermi_level_per_eV_per_atom": 0.54, "mean_states_per_eV_per_atom_in_ranges_from_the_fermi_level": {"−1.5 to 0 eV": 0.55, "−0.3 to 0 eV": 0.55, "0 to 0.3 eV": 0.45, "0 to 1.5 eV": 0.39}, "shares_at_the_fermi_level_percent": {"Lu 5d": 49, "Al 3p": 29, "Cu 3d": 6, "the rest": 16}, "states_at_the_fermi_level_per_eV_per_atom_of_its_element": {"Lu 5d": 0.79, "Lu 4f": 0.004, "Cu 3d": 0.09, "Al 3p": 0.47}}, "ground_state": {"method": "r²SCAN", "program": "our DFT code", "energy_above_hull_meV_per_atom": 0, "magnetic_order": "none"}, "notes_on_the_results": {"notes": ["Within 1.5 eV of the Fermi level the density of states, per eV and atom and averaged over about 0.1 eV, is highest (0.68) at −1.10 eV. It stays above half of that from −1.93 to +0.28 eV, which reaches beyond those 1.5 eV. Within 1.5 eV of the Fermi level it is lowest (0.30) at +0.40 eV."]}, "run_times": {"this_property": ["Our DFT code, r²SCAN single point with density of states (9 atoms, 324 k-points, 2,057-point k-mesh for the density of states): 90 s on 4 vCPUs (AMD EPYC)."]}}